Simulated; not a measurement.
{"formula": "YS2", "space_group": "P2_1/c", "property": "large polarons", "method": {"name": "r²SCAN, by Fröhlich's model and Feynman's solution of it, from the band masses, the Born charges and the vibrations at Γ", "program": "dft", "known_error": "In our tests on six simple semiconductors and halides, the electrons' coupling lay within 20% of the value that follows from measurements in five (listed by Devreese, arXiv:cond-mat/0004497) and was half of it in CuCl (whose measured phonon we took from memory), and holes, edges of d or f bands and compounds of Pb, Bi or Po weren't tested."}, "notes": ["Masses are in electron masses, at the polar phonons' energy from each band edge, and α is the Fröhlich coupling. The model leaves out short-range forces, which can trap a carrier whatever its α.", "Here k is in the reciprocal vectors of the cell that is given."], "caution": "Some of these results are doubtful; see the notes after them.", "structure": {"cell": {"a": 7.896, "b": 3.908, "c": 7.86, "beta": 90.22}, "sites": [["Y", "4e", 0.2245, 0.2118, 0.371], ["S", "4e", 0.1312, 0.7377, 0.1259], ["S", "4e", 0.4964, 0.6602, 0.3894]], "relaxed_in": "r²SCAN", "starting_structure": "a calculated one from the Alexandria database"}, "values": {"electron_frohlich_coupling": 0.89, "electron_polaron_binding_meV": 30, "electron_polaron_mass_m_e": 0.46, "hole_frohlich_coupling": 1.21, "hole_polaron_binding_meV": 41, "hole_polaron_mass_m_e": 0.51, "mean_longitudinal_polar_phonon_meV": 33}, "ground_state": {"method": "r²SCAN", "program": "dft", "energy_above_hull_meV_per_atom": 17, "magnetic_order": "none"}, "notes_on_the_results": {"notes": ["ε∞ is 8.62 and ε₀ is 21.0, and 1/ε∞ − 1/ε₀, as a mean over directions, is 0.0689. The longitudinal polar modes that screen most lie between 23 and 39 meV.", "Electrons, at Γ: the conductivity mass is 0.39, and α uses ⟨√m⟩² = 0.40. Summed over the polar modes, α is 0.89, and with a mean phonon of 33 meV the length √(ħ/2mω) is 17.0 Å. The polaron is bound by 30.0 meV, and its mass is 0.46.", "Holes, at the zone-boundary point k = (0.5, 0.5, −0.5): the conductivity mass is 0.38, and α uses ⟨√m⟩² = 0.71, over 2 bands. Summed over the polar modes, α is 1.21, and with a mean phonon of 34 meV the length √(ħ/2mω) is 12.6 Å. The polaron is bound by 41.4 meV, and its mass is 0.51. With the band's anisotropy, the coupling adds to the polaron's mass, to first order, as α = 1.68 would in a round band. By direction and band, the masses run from about 0.13 to 21 or more, so one mass stands for them only roughly. The band is no ellipsoid, and by a rough estimate its warping could change the polaron's mass by a tenth to a fifth. At 0.40 Å⁻¹ from this edge the band is still within 0.03 eV of it, so these carriers' values are rough.", "Each band within 0.12 eV of an edge is calculated out to 0.4 Å⁻¹ from it, and interpolated smoothly between the calculated directions. The conductivity mass is from the carriers' mean squared speed in those bands, by Boltzmann's weights. Their kT is set to two fifths of the phonons' energy, so that a parabolic band's current would be carried at that energy.", "For the coupling and the range of masses, a band is taken as a parabola in each direction, which understates α and the polaron's mass where it flattens further out. Where it doesn't reach the phonons' energy, the parabola is fitted where it comes nearest to that, and is rough. In the coupling, a split-off band counts by its Boltzmann factor at 300 K, or is left out if it's over 0.04 eV away and flat in some direction. A polaron's mass is the conductivity mass times the factor that Feynman's whole solution gives for the ellipsoid that best fits its band.", "With so narrow a calculated gap, ε∞ and a light band's mass can be far off, and the polarons' values with them.", "The remaining notes are on the crystal's structure and ground state.", "Another structure of this formula, one from OQMD in space group C2/m, lies 14 meV per atom below the crystal.", "At its size, the gap in r²SCAN is typically 20 to 40% too narrow, by our tests, and can be under half the real one."]}, "run_times": {"this_property": ["r²SCAN DFPT Γ-point phonons, permittivity and Born charges with their ground state (12 atoms, 90 k-points, 960-point k-mesh for the density and further k-points of its own for the field's response): 3.1 min on 16 vCPUs (Intel Xeon).", "r²SCAN single point with band energies, 2 runs (12 atoms, 90 k-points, bands at 105 k-points): 7 to 10 s each on 16 vCPUs (Intel Xeon).", "r²SCAN single point with band energies (12 atoms, 90 k-points, bands at 169 k-points): 45 s on 4 vCPUs (Intel Xeon).", "Together these used 58 vCPU-minutes."]}}